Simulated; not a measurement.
{"formula": "Ca2PaN3", "space_group": "Immm", "property": "refractive index and optical absorption", "method": {"name": "r²SCAN by independent particles, moved to HSE06's gap, without excitons, local fields, phonons or spin–orbit coupling", "program": "dft", "known_error": "In our tests on 54 crystals with direct gaps over 1.2 eV, it missed the refractive index measured below the gap by 3% on average, while Abbe numbers were about a quarter too high, and absorption near the edge was often only half the measured."}, "notes": ["If p, d or f levels of Pa form a band edge, spin–orbit coupling mixes them, which can brighten a weak or forbidden transition, though not one that parity forbids, and can shrink the spread between polarisations. r²SCAN misplaces the f levels of Pa, so the transitions from or to them are unreliable.", "The onsets share the error of HSE06's gap. In our three tests on gaps that end in an empty f level, HSE06 without spin–orbit coupling lay 0 to 1.1 eV above the measured optical gap.", "Coordinates of k are in the reciprocal axes of the conventional cell.", "The remaining notes are on the crystal's structure and ground state.", "Few compounds of Pa have been made, so a missing competing phase is likelier than usual.", "The gap in r²SCAN is typically 20 to 30% too narrow, by our tests.", "With spin–orbit coupling a gap in r²SCAN is usually too narrow, so it needn't be nearer the real one than the gap without."], "caution": "Some of these results are doubtful; see the notes after them.", "structure": {"cell": {"a": 3.553, "b": 4.854, "c": 10.566}, "sites": [["Ca", "4i", 0, 0, 0.3335], ["Pa", "2a", 0, 0, 0], ["N", "2d", 0.5, 0, 0.5], ["N", "4j", 0.5, 0, 0.1396]], "relaxed_in": "r²SCAN", "starting_structure": "a calculated one from the Open Quantum Materials Database"}, "values": {"refractive_index_at_long_wavelengths": 2.52, "electronic_permittivity": 6.36, "refractive_index_at_589_nm": 2.7, "refractive_index_at_589_nm_by_polarisation": {"along a": 2.81, "along b": 2.74, "along c": 2.54}, "birefringence_at_long_wavelengths": 0.207, "birefringence_at_589_nm": 0.271, "abbe_number": null, "onset_of_direct_absorption_at_1_per_μm_eV": 2.78, "onset_above_band_gap_eV": 0.4, "onset_of_direct_absorption_at_10_per_μm_eV": 3.48, "direct_absorption_at_589_nm_per_μm": 0, "efficiency_of_an_ideal_solar_cell_0.5_μm_thick_by_direct_absorption_percent": 8.3}, "ground_state": {"method": "r²SCAN", "program": "dft", "energy_above_hull_meV_per_atom": 20, "magnetic_order": "none"}, "notes_on_the_results": {"notes": ["Every transition is moved up by 0.63 eV, which makes the least direct gap 2.38 eV, as in HSE06. That is also its band gap.", "The transition across r²SCAN's least direct gap, at the zone-boundary point k = (0.5, 0, 0.5), is weak: its Kane energy 2|p|²/m is 0.03 eV, as a mean over polarisations (0.06 along a, 0.00 along b and 0.03 along c). The first transition at that point whose mean Kane energy is 1 eV or more lies 1.11 eV higher.", "Direct absorption that is under 1 per μm, but can still matter in a thick piece, begins at the least direct gap of 2.38 eV.", "Some polarisation reaches 1 per μm at 2.63 eV, and at 3.15 eV all of them do, a spread of 0.52 eV. By axis, it is first reached at 2.79 eV along a, 2.63 eV along b and 3.15 eV along c.", "Up to 9 eV, the mean ε₂, smoothed by 0.1 eV, has peaks of 9.1 at 4.3 eV, 7.6 at 5.0 eV and 5.8 at 6.2 eV.", "The mean index rises by 0.1770 from 656 to 486 nm, for an Abbe number of 9.6, which doesn't count, since the crystal absorbs at or near those wavelengths.", "Sunlight (AM1.5G) offers 7.8 mA/cm² above the band gap of 2.38 eV, of which a film 500 nm thick on a mirror, with no reflection at its front, absorbs 4.4. With only the radiative loss of a perfect absorber with that gap, a film's efficiency would be 8.3%.", "Spin–orbit coupling, which is left out, narrows the least direct gap by 0.23 eV, and may move the onsets by as much.", "The remaining notes are on the crystal's structure and ground state.", "The crystal lies 20 meV per atom above another structure of this formula, one built by analogy with a form of Sr₂PaN₃, in space group Fddd."]}, "run_times": {"this_property": ["HSE06 single point with band energies (6 atoms, 135 k-points, bands at 6 k-points): 44 s on 16 vCPUs (AMD EPYC).", "r²SCAN single point with independent-particle optics (6 atoms, 200 k-points, 100-point k-mesh for the optics, 66 bands, k·p interpolation between the k-points): 25 s on 4 vCPUs (AMD EPYC).", "r²SCAN single point with independent-particle optics (6 atoms, 200 k-points, 1 k-point for the optics, 32 empty bands): 8 s on 4 vCPUs (AMD EPYC).", "Together these used 14 vCPU-minutes."]}}